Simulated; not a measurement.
{"formula": "LuCoSn", "space_group": "Pnma", "property": "plasma frequency and Fermi velocity", "method": {"name": "r²SCAN", "program": "The DFT code and BoltzTraP2 26.3.1", "known_error": "In our tests on 28 metals, its plasma frequencies missed the measured ones by 13% in the median and were mostly too high, most of all in the magnets Fe and FeSn, at 1.7 and 2.6 times the measured."}, "notes": ["BoltzTraP2 interpolated the bands from 4860 irreducible k-points. The sums over the Fermi surface are at 300 K, without spin–orbit coupling. The plasma frequency is Drude's, unscreened. All electrons are taken to have one mean free path λ, which isn't calculated. Correlations that make electrons heavier are left out.", "These are the figures of the magnetic order that is given, and can change much with that order.", "The remaining notes are on the crystal's structure and ground state.", "r²SCAN puts the magnetic metals Cr, Fe and Co too low in energy beside many of their compounds, so one that has been made can seem unstable, most of all where that element is among its competing phases.", "A non-collinear magnetic order, of which none was calculated, may be lower.", "r²SCAN can give a metal moments that are too large, or that the real one lacks, and can choose the wrong order."], "structure": {"cell": {"a": 7.114, "b": 4.528, "c": 7.39}, "sites": [["Lu", "4c", 0.0216, 0.25, 0.2153], ["Co", "4c", 0.341, 0.25, 0.9352], ["Sn", "4c", 0.2137, 0.25, 0.6023]], "relaxed_in": "r²SCAN", "starting_structure": "a calculated one from the Materials Project"}, "values": {"plasma_frequency_eV": 1.66, "rms_fermi_velocity_1e5_m_per_s": 1.95, "resistivity_times_mean_free_path_1e-16_ohm_m2": 37.9, "lowest_plasma_frequency_eV": 1.55, "highest_plasma_frequency_eV": 1.76, "resistivity_times_mean_free_path_along_best_axis_1e-16_ohm_m2": 37.2, "resistivity_times_mean_free_path_along_worst_axis_1e-16_ohm_m2": 39.6}, "ground_state": {"method": "r²SCAN", "program": "dft", "energy_above_hull_meV_per_atom": 5, "magnetic_order": "antiferromagnetic"}, "notes_on_the_results": {"notes": ["The plasma frequency is 1.76 eV along b, 1.67 along c and 1.55 along a, with a root mean square of 1.66. On their own k-mesh, these sums have 0.55 states per eV and atom at the Fermi level.", "The resistivity times λ is 37.2 × 10⁻¹⁶ Ω m² along b, 37.2 along c and 39.6 along a, with a harmonic mean of 37.9."]}, "run_times": {"this_property": ["r²SCAN single point with band energies, 27 runs (12 atoms, 400 k-points, spin-polarised): from 46 s (bands at 95 k-points) to 1.9 min (bands at 347 k-points) on 16 vCPUs (AMD EPYC), summing to 33 min.", "BoltzTraP2, band interpolation and Boltzmann transport, 4 runs (12 atoms, 12 bands): from 4 s (95 irreducible k-points) to 18 s (1,727 irreducible k-points) on 4 vCPUs (Intel Xeon), summing to 34 s.", "BoltzTraP2, band interpolation and Boltzmann transport (12 atoms, 12 bands, 4,860 irreducible k-points): 2.3 min on 32 vCPUs (AMD EPYC).", "Together these used 10 vCPU-hours."]}}